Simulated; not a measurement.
{"formula": "SrPtZn", "space_group": "Pnma", "property": "Seebeck coefficient against doping and temperature", "of": {"carriers": "holes"}, "method": {"name": "Boltzmann equation at a constant relaxation time, on HSE06's bands with spin–orbit coupling, as our own script fitted them to its levels and r²SCAN's", "program": "The DFT code and BoltzTraP2 26.3.1", "known_error": "In our tests on five undoped semimetals at 300 K, it had the wrong sign in two, and missed the measured coefficients by 8 to 79 μV/K, while it gave another, Fe₂VAl, a false gap of about 1 eV. In later tests with the DFT code on ScAs and WSi₂, whose bands overlap by over 1 eV, it had the right signs, and missed their small coefficients by up to 7 μV/K. Our only test on a doped crystal whose bands overlap by over 0.1 eV in r²SCAN was Cu₃SbSe₄, which is really a semiconductor, and there it missed measured coefficients by up to 370 μV/K."}, "notes": ["Each mass is that of one parabolic band with as many holes and the same conductivity or Seebeck coefficient. Those are of the holes alone, and count the undoped crystal's own among them.", "The values without an axis are for grains of all orientations side by side.", "While one sign of carrier conducts, the coefficient depends on how the relaxation time changes with energy, and not on its length. The second set of values has scattering in proportion to the density of states, which in doped crystals missed measurements by more, nearly always falling short, and sometimes had the wrong sign. Among undoped semimetals it had the measured sign in CoSi, NbP, NbAs, TaAs and ScAs, but on r²SCAN's bands not in Fe₂VAl.", "Doping only moves the Fermi level in the static crystal's bands, which is crude at 10²¹ per cm³. Phonon drag and polarons are left out, and whether the crystal can be so doped or so heated isn't calculated."], "caution": "Some of these results are doubtful; see the notes after them.", "structure": {"cell": {"a": 7.448, "b": 4.502, "c": 7.785}, "sites": [["Sr", "4c", 0.0085, 0.25, 0.1935], ["Pt", "4c", 0.2978, 0.25, 0.903], ["Zn", "4c", 0.1652, 0.25, 0.5794]], "relaxed_in": "r²SCAN", "starting_structure": "a calculated one from the Materials Cloud three-dimensional crystals database, as copied in the data set Massive Atomic Diversity"}, "values": {"seebeck_coefficient_microvolt_per_K": null}, "ground_state": {"method": "r²SCAN", "program": "dft", "energy_above_hull_meV_per_atom": 6, "magnetic_order": "none"}, "notes_on_the_results": {"notes": ["The interpolation misses further points by about 16 meV, which is more than our check allows. So the figures are only a guide, and aren't counted as this crystal's values.", "The bands are r²SCAN's, corrected by a fit to HSE06's own levels at 63 k-points. Near the edges the fit misses a point that is left out of it by about 29 meV, on average.", "The bands have an overlap of 1.55 eV, against an overlap of 1.34 eV in r²SCAN with spin–orbit coupling. A narrow gap or an overlap can change much with the method, and these results with it. HSE06 was made self-consistent on a thin k-mesh, which can widen a narrow gap by about 0.05 eV.", "Within 0.3 eV of their top, the valence bands have maxima at a point near k = (0.31, 0, 0) (2 valleys). Here k is in the reciprocal axes of the conventional cell. Valleys with a barrier of under 15 meV between them count as one.", "BoltzTraP2 interpolated the bands from 748 k-points that symmetry leaves distinct, and misses further points in and around the overlap by about 16 meV.", "If the real crystal has a gap, even HSE06 may leave it too narrow or closed, since the structure was relaxed without one, which can move the bonds that set it.", "The undoped crystal's own electrons and holes change the coefficient by 10 μV/K or more up to 10²¹ per cm³ at 300 K, up to 10²¹ at 600 K and up to 10²¹ at 900 K, and the second set's often at heavier doping and lower temperature too. Those values, of which some even have their sign reversed, hang on the overlap, and on giving electrons and holes the same relaxation time.", "The undoped values hang on the overlap, and the coefficient above all on the assumption that electrons and holes have the same relaxation time.", "The highest power factor is sought among the dopings of 10¹⁷ to 10²¹ per cm³ that give the coefficient the carriers' own sign, and leave the Fermi level within 0.5 eV of the overlap. At 600 and 900 K it is still rising at one of those limits. At 300, 600 and 900 K its coefficient is under 100 μV/K in size, so the carriers' own conduction of heat would leave a poor thermoelectric.", "The remaining notes are on the crystal's structure and ground state.", "The crystal lies 6 meV per atom above another structure of this formula, one from Alexandria in space group P6_3/mmc."]}, "run_times": {"this_property": ["r²SCAN+SOC single point with band energies, 14 runs (12 atoms, 192 k-points): from 26 s (bands at 9 k-points) to 74 s (bands at 85 k-points) on 16 vCPUs (AMD EPYC), summing to 13 min.", "Gaussian-process model of a hybrid's correction to the bands, 5 runs: 1 to 2 s each on 4 vCPUs, summing to 8 s.", "HSE06+SOC single point with band energies, 5 runs (12 atoms, 16 k-points, light settings): from 9.1 min (bands at 9 k-points) to 14 min (bands at 12 k-points) on 16 vCPUs (AMD EPYC), summing to 60 min.", "BoltzTraP2, band interpolation and Boltzmann transport (12 atoms, 14 bands, 748 irreducible k-points): 18 s on 4 vCPUs (Intel Xeon).", "BoltzTraP2, band interpolation and search for valleys (12 atoms, 14 bands, 748 irreducible k-points): 14 s on 4 vCPUs (Intel Xeon).", "Together these used 19 vCPU-hours."]}}